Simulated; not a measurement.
{"fragment": "O", "formula": "O", "face": "Pt(111)", "about": "Part of a network of reactions for the thermal atomic layer deposition of Pt on itself. The slab was cut from the crystal at rev-vdW-DF2's lattice (a = 3.954 Å), and is 6.8 Å thick, with its lowest 50% of atoms held. In rev-vdW-DF2's tests of this slab with Cl, CO and an adatom, a finer k-mesh than the energies' moved an energy of adsorption by up to 0.02 eV (1.5%), a wider cell (where the site was the same) by 0.03 eV (1.7%), and more held layers by 0.04 eV (2.7%), where the percentages are of those energies' mean size.", "method": "Plane-wave PAW DFT. rev-vdW-DF2 made the structures and vibrations, from starts that learned potentials proposed, and r²SCAN+rVV10, optB88-vdW and RPBE are single points on those structures. optB88-vdW is close kin to rev-vdW-DF2, so their agreement shows little, and RPBE has no dispersion, so it binds large fragments too weakly. A star marks what is adsorbed. Each fragment is alone in its cell on a clean face, where a film that grows is crowded and rough. Energies are electronic, with no zero-point energy unless they say so. The slab is Pt76, with its lowest 38 atoms held, in a cell of 1.29 nm² by 20 Å, with a dipole correction. Its k-mesh is 2×2 shifted for structures and 3×3 shifted for energies, which are extrapolated from a Gaussian smearing of 0.2 eV. Each energy had a search for lower electronic states. rev-vdW-DF2's also tested for a magnet, and the other methods have spin only where it found one. Free molecules and solids were relaxed in rev-vdW-DF2 too, in cells and meshes of their own, and each method has one cutoff for them and the slab. Atoms count as bonded within 1.22 times the sum of their covalent radii plus 0.1 Å, and hollows of different stacking aren't told apart. Wavenumbers are with the slab held still, so by the reduced mass the stretch of a bond to one of its atoms is too low, by up to about half where that atom is much the lighter.", "search": "The learned potential PET-MAD relaxed 32 starts, which were made by docking it at random sites. Another learned potential relaxed 48 more starts. DFT relaxed 2 of the proposed structures.", "known_errors": ["Against 9 binding energies of H, O and small molecules on Ru, Rh and Ir, derived from measurements, the mean absolute error was 0.33 eV (29% of the mean size) in rev-vdW-DF2, 0.49 (43%) in r²SCAN+rVV10, 0.33 (29%) in optB88-vdW and 0.29 (25%) in RPBE. In rev-vdW-DF2, all of them were too strong. RPBE's error is mostly that of NH₃ and two alkanes, which it binds too weakly or not at all. In rev-vdW-DF2, 7 differences between them of over 0.2 eV (0.61 on average) were 25% off, and 100% had the right sign. So rev-vdW-DF2 missed our pass mark (0.2 eV and 25%, with differences under 50% off and 85% right in sign). Trends between faces are barely tested. No measured case had a halogen, a precursor or a large ligand, or was on Mo or a compound.", "A random 75 early fragments were searched again, about three times as hard and from another seed. In rev-vdW-DF2 that found a state over 0.1 eV lower (3% of a mean formation energy) in 6 of them, by at most 0.8 eV. The larger ones among them had had about 50 to 65 starts on PET-MAD, where later ones have 112."], "formation_energy_eV": {"reaction": "H2O(g) → O* + H2(g)", "rev-vdW-DF2": 1.08, "r²SCAN+rVV10": 0.97, "optB88-vdW": 1.05, "RPBE": 1.54, "range": "0.57 eV, 49% of their mean size (0.11 eV without RPBE)", "signs": "agree"}, "in_rev-vdW-DF2": {"bonded": "O to 3 Pt", "bonds_to_the_slab_Å": {"O1–Pt(s)": [2.04, 2.04, 2.04]}, "bader_charge_e": -0.7, "work_function_eV": {"clean": 5.95, "with_it": 5.97}, "d_band_centre_of_the_bonded_atoms_when_clean_eV": -2.18, "largest_move_of_a_slab_atom_Å": 0.14, "wavenumbers_cm-1": "377 379 410", "poses_and_their_eV_above_it_on_the_structures_mesh": [["O to 3 Pt", 0.0], ["O to 3 Pt", 0.43]], "structure_Å": "O1 0.00 0.00 1.12; Pt(s) -0.69 -1.60 0.06; Pt(s) -1.04 1.40 0.06; Pt(s) 1.73 0.20 0.06"}, "run_times": ["a search for a fragment's poses with the learned potential PET-MAD (77 atoms): 39 s on 16 vCPUs (AMD EPYC).", "relaxations with a learned potential, and not DFT (77 atoms): 3 s on one shared H100.", "rev-vdW-DF2 relaxation of a slab, 3 runs (76 to 77 atoms): 43 to 85 s each on 16 vCPUs (AMD EPYC, Intel Xeon).", "rev-vdW-DF2 single point on a slab, with a search for lower electronic states, 3 runs (76 to 77 atoms): 29 to 1,024 s each on 16 vCPUs (AMD EPYC, Intel Xeon).", "r²SCAN+rVV10 single point on a slab, with a search for lower electronic states, 2 runs (76 to 77 atoms): 473 to 496 s each on 16 vCPUs (Intel Xeon).", "optB88-vdW single point on a slab, with a search for lower electronic states, 2 runs (76 to 77 atoms): 58 to 80 s each on 16 vCPUs (AMD EPYC).", "RPBE single point on a slab, with a search for lower electronic states, 2 runs (76 to 77 atoms): 86 to 171 s each on 16 vCPUs (Intel Xeon).", "rev-vdW-DF2 force constants of an adsorbate by finite differences in the DFT code (77 atoms): 131 s on 16 vCPUs (Intel Xeon)."]}